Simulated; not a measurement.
{"property": "capture of carriers at a defect's level", "host": "4H-SiC", "formula": "SiC", "space_group": "P6_3mc", "defect": "Ti on a site of Si next to an interstitial H", "symbol": "Ti_Si–H_i", "level": "(0/-1)", "lies_on": "the quasi-cubic site of Si", "method": "Every value is calculated by DFT, and not measured, in our plane-wave PAW DFT code. Each is under its method's name: the screened hybrid HSE06; DD-r²SCAN, which is r²SCAN with a share of 1/ε∞ = 0.151 of unscreened exact exchange; the middle-range hybrid HISS; or plain r²SCAN, whose gap is too narrow. The cell has 160 sites, on r²SCAN's lattice, with a shifted 2×2×2 k-mesh and smooth cutoffs centred on 480 eV (HSE06 and HISS) and 510 eV (DD-r²SCAN and r²SCAN). Each charge's start came from a search of many sites, shapes and spins in r²SCAN and HSE06, on an earlier build. HSE06 relaxed those starts. To find two states that a downhill path joins, one charge's structure is then given the other charge and relaxed. Each method relaxed both states at those spins, and followed each along the line through the minima, with closed shells kept unpolarised. Lower electronic states were searched for at both minima's structures, and not at the other points. The points take a looser SCF tolerance than the default, which moved a test's energy by under 0.2 meV. Where the carrier leaves its orbital on the defect, the difference of the two curves is extended as a straight line. Levels have Kumagai and Oba's correction (Phys. Rev. B 89, 195205), and count from that method's own band edges. The ions beyond the cell are added, as a second vibration that a point charge displaces, to the relaxation energies, Huang–Rhys factors, light, barriers and cross-sections. Cross-sections follow Alkauskas, Yan and Van de Walle (Phys. Rev. B 90, 075202), on each method's anharmonic curves. All take HSE06's electron–phonon coupling with the bands within 26 meV of the edge, uncorrected for the cell's charge, and a point charge's Sommerfeld factor at HSE06's harmonic mean mass. That analysis is by our own code. There is no spin–orbit coupling, dispersion term, vibrational entropy or narrowing of the gap by vibrations.", "lab_check": {"result": "This kind missed most of the marks that were set before it was compared with measurements. Only its levels passed. The figures are HSE06's, mostly for Si, Ge and GaN, and no gate oxide or silicon nitride was checked.", "levels": "Passed in HSE06 and DD-r²SCAN, and missed in the other two. 55 of 57 were found, and missed by 0.13 eV on average (10% of the gap), and by up to 0.67. DD-r²SCAN's missed by 0.13, HISS's by 0.18 and r²SCAN's by 0.28. Differences within a host missed by 0.14 eV, which is 90% of their mean size, though those over 0.2 eV had the right sign in 93% of pairs. The only three in oxides (Ga₂O₃ and ZnO) were all about 0.4 eV too shallow (34 to 71% of their depth). HSE06's gaps of GaN and AlN are 8% too narrow, and the other hybrids' 5 to 16% too wide. Oxides' gaps may be further off.", "relaxation_energies": "Missed. 20 were too large by 0.17 eV on average (53% of the measured mean), as an offset and not a factor, and the other hybrids' were larger still. In GaN about 0.07 eV of that comes from how the measured ones are defined. Changes within a host were good to 28%, and those over 0.1 eV had the right sign in 96% of pairs. Ten phonon energies were 37% too low, largely as they leave out the ions beyond the cell.", "light": "Missed. All 16 energies were too low, by 0.45 eV on average (17%; DD-r²SCAN's missed by 12% and HISS's by 11%) and by up to 1.3 in ZnO, though changes over 0.2 eV within a host all had the right sign. Ten widths in GaN were within 11% on average, but their order was unreliable.", "cross_sections": "Missed badly. 30 of 44 got a value. The 16 that release under three times their relaxation energy were off by a median factor of 10, and by up to 10⁵. The other 14 were off by a median factor of about 6,000, and by up to 10¹⁰ or more, nearly all too low, as were all 7 at attractive centres.", "barriers": "Missed. The cross-sections' own had a value for only 11, which missed by 0.02 eV on average, or as much as their size. Of the 16 classical barriers on the curves, 8 were under 0.1 eV, and the rest were 0.12 to 2.3 eV. So a high barrier or a small cross-section here doesn't show that the real capture is slow."}, "known_error": "A random sample, of 69 levels of 25 defects, was repeated in HSE06 in a cell about twice as large, at one k-point. In gaps over 2 eV the levels moved by 0.3% of the gap on average, the relaxation energies by 1.5% of their mean and the barriers by 5% of theirs. In narrower gaps those were 1.3%, 7% and 27%, the last mostly in a few cases. Cross-sections typically moved under twofold, but at worst by over 10⁵ (in Ge). By the later, fuller set of those repeats, about one in nine distances between the minima, and one in seven Huang–Rhys factors, moved by 10% or more. Searching 26 crossings in all coordinates changed their barriers by about 20% of their mean, and lowered 5 by over 0.1 eV. In a small cell, VASP's HSE06 repeated 172 sums of the two relaxation energies to 0.3% of their mean in the wider gaps, and to 0.5% in the narrower. In one more it ended in another electronic state, and was 55% higher. A barrier that rests on an extended curve is rough. Searching 61 defects again, with three times the random moves, found a lower state at 7 of their 183 stable charges (4%).", "definitions": "Q is the mass-weighted distance along the straight line from the higher charge's minimum (x = 0) to the lower's (x = 1). A charge's relaxation energy is its energy at the other's structure above its own minimum. Its phonon energy is from the cell's curvature along Q about that minimum, and its Huang–Rhys factor counts the phonons in its relaxation. A barrier on the curves is the least classical energy at which the two states meet, with the carrier at its band's edge. Tunnelling or a crossing off the line can make a real activation energy far lower, and a repulsive centre's field adds to it. Marcus's is (released − λ)²/4λ, for the mean relaxation energy λ, where the two are within twofold. A capture is inverted if it releases more than the final charge's relaxation energy. Light's energies are vertical ones, between the level and that band's edge. They're given where they lie in the gap and both charges keep the carrier on the defect, and don't show that it glows. A width is at half height, for a Gaussian. It takes one vibration along the line for all those in the cell, and so is narrower than they would give wherever soft and stiff ones both take part. A cross-section is for direct capture by many phonons alone, into one final structure, and is the coefficient over √(3kT/m), with the density-of-states mass. It leaves out capture through excited or hydrogen-like states, other vibrations, Auger capture and light, so a real one can be far larger. The carrier is taken to be in its band, though many oxides trap holes by themselves. A host's atom between the sites, with an empty site beside it, has sometimes just swung aside by about 1 Å, with its bonds whole. A small v is a vacancy.", "notes_with_values_in_HSE06_unless_they_name_another_method": ["Some of these results are doubtful; see the notes after them."], "band_gap_eV": {"HSE06": 3.14, "DD-r²SCAN": 3.5, "HISS": 3.68, "r²SCAN": 2.61}, "level_above_valence_band_eV": {"HSE06": 0.73, "DD-r²SCAN": 0.85, "HISS": 2.11, "r²SCAN": 0.45}, "distance_between_the_minima_u½Å": {"HSE06": 1.14, "DD-r²SCAN": 1.12, "HISS": 4.48, "r²SCAN": 0.96}, "longest_move_of_an_atom_Å": {"HSE06": 0.13, "DD-r²SCAN": 0.12, "HISS": 1.57, "r²SCAN": 0.1}, "part_of_each_relaxation_energy_from_ions_beyond_the_cell_eV": 0.09, "states": [{"charge": 0, "net_spin_μB": 1, "structure_in_HSE06": "One H lies between the sites, with 1 Ti at 1.79 Å, 3 Si at 1.89 to 1.99 Å and 5 C at 2.10 to 2.26 Å. One Ti lies on a 4-fold site of Si, with 1 H at 1.79 Å and 4 C at 2.01 to 2.05 Å. Those two atoms are 1.79 Å apart.", "relaxation_energy_eV": {"HSE06": 0.37, "DD-r²SCAN": 0.37, "HISS": 1.67, "r²SCAN": 0.29}, "phonon_energy_meV": {"HSE06": 45, "DD-r²SCAN": 46, "HISS": 59, "r²SCAN": 45}, "Huang_Rhys_factor": {"HSE06": 7.1, "DD-r²SCAN": 7.0, "HISS": 28.0, "r²SCAN": 5.2}}, {"charge": -1, "net_spin_μB": 0, "structure_in_HSE06": "One H lies between the sites, with 1 Ti at 1.73 Å and 3 Si at 1.86 to 1.88 Å. One Ti lies on a 4-fold site of Si, with 1 H at 1.73 Å and 4 C at 2.01 to 2.09 Å. Those two atoms are 1.73 Å apart.", "relaxation_energy_eV": {"HSE06": 0.5, "DD-r²SCAN": 0.51, "HISS": 2.11, "r²SCAN": 0.39}, "phonon_energy_meV": {"HSE06": 52, "DD-r²SCAN": 54, "HISS": 68, "r²SCAN": 53}, "Huang_Rhys_factor": {"HSE06": 8.6, "DD-r²SCAN": 8.6, "HISS": 30.0, "r²SCAN": 6.4}}], "electron_capture": {"reaction": "Ti_Si–H_i(0) + e⁻ → Ti_Si–H_i(-1)", "centre": "neutral", "energy_released_eV": {"HSE06": 2.41, "DD-r²SCAN": 2.65, "HISS": 1.57, "r²SCAN": 2.16}, "Marcus's_barrier_eV": {"HSE06": 2.23, "DD-r²SCAN": "over 2.5", "HISS": 0.01, "r²SCAN": 2.44}, "emitted_light_eV": {"HSE06": 1.91, "DD-r²SCAN": 2.14, "r²SCAN": 1.77}, "its_width_at_0_K_eV": {"HSE06": 0.43, "DD-r²SCAN": 0.44, "r²SCAN": 0.4}, "absorbed_light_that_frees_the_carrier_eV": {"HSE06": 2.78, "DD-r²SCAN": 3.03, "HISS": 3.24, "r²SCAN": 2.45}, "doubts_on_the_cross_section": "In HSE06 the capture releases over three times its relaxation energy, where one vibration gives far too little, and other routes usually take over.", "direct_multiphonon_cross_section_at_300_K_cm²": {"HSE06": "under 1e-24", "DD-r²SCAN": "under 1e-24", "r²SCAN": "under 1e-24"}, "in_HSE06": {"coupling_eV_per_u½Å": 0.026, "coupling_taken_at": "Ti_Si–H_i(-1)", "Sommerfeld_factor_at_300_K": 1.0}}, "hole_capture": {"reaction": "Ti_Si–H_i(-1) + h⁺ → Ti_Si–H_i(0)", "centre": "attractive", "energy_released_eV": {"HSE06": 0.73, "DD-r²SCAN": 0.85, "HISS": 2.11, "r²SCAN": 0.45}, "barrier_rests_on_an_extended_curve_in": "r²SCAN", "barrier_on_the_curves_eV": {"HISS": "not found, as the level stops moving", "r²SCAN": 0.03}, "Marcus's_barrier_eV": {"HSE06": 0.05, "DD-r²SCAN": 0.09, "HISS": 0.01, "r²SCAN": 0.01}, "emitted_light_eV": {"HSE06": 0.36, "DD-r²SCAN": 0.48, "HISS": 0.44, "r²SCAN": 0.16}, "its_width_at_0_K_eV": {"DD-r²SCAN": 0.33}, "absorbed_light_that_frees_the_carrier_eV": {"HSE06": 1.23, "DD-r²SCAN": 1.36, "r²SCAN": 0.84}, "doubts_on_the_cross_section": "A value over 2.6e-14 cm² passes what s-wave scattering allows at 300 K, so it only shows that the capture is very fast.", "direct_multiphonon_cross_section_at_300_K_cm²": {"HSE06": 2.8e-14, "DD-r²SCAN": 6.8e-15, "r²SCAN": 1.1e-13}, "its_range_among_the_hybrids_in_decades": 0.6, "in_HSE06": {"coupling_eV_per_u½Å": 0.055, "coupling_taken_at": "Ti_Si–H_i(0)", "Sommerfeld_factor_at_300_K": 13.0, "coefficient_at_300_K_cm³_per_s": 2.6e-07, "cross_section_cm²": {"150 K": 4.8e-14, "450 K": 2.3e-14}, "its_activation_energy_near_300_K_eV": -0.02}}, "agreement_between_methods": {"the_level_lies": {"in the gap's lower half": "HSE06, DD-r²SCAN and r²SCAN", "in the gap's upper half": "HISS"}, "the_lower_barrier_on_the_curves_is": {"the hole's": "HSE06, DD-r²SCAN and r²SCAN"}, "the_electron's_capture_is": {"inverted": "HSE06, DD-r²SCAN and r²SCAN", "not inverted": "HISS"}, "the_hole's_capture_is": {"inverted": "HSE06, DD-r²SCAN, HISS and r²SCAN"}, "range_of_λ_among_the_hybrids_as_percent_of_its_mean": 158}, "atoms_in_HSE06": {"orbital_that_takes_the_carrier": "By Löwdin's projections at x = 0.5 and one k-point, which can make like atoms differ, it has 27% on H1 (mostly s), 14% on C3 (mostly p), 6% on C4 (mostly p) and 6% on Ti1 (mostly d), and 5% on the half of the atoms that is furthest from the defect.", "bonds_and_near_distances_that_change_most_Å_from_0_to_-1": ["C3–Ti1 2.010 → 2.085", "H1–Ti1 1.785 → 1.730", "Si1–C8 1.896 → 1.937", "Si3–C10 1.886 → 1.919", "C9–Si2 1.886 → 1.919", "Si4–C4 1.869 → 1.842"], "columns": "atom | place at x = 0, in Å from the defect's middle | move to x = 1, in Å | moments at x = 0 and 1, in μB | Bader charges likewise", "nearest_atoms": ["Ti1 | -0.71 -0.41 -0.36 | 0.10 0.06 0.06 | 0.07 0.00 | 1.86 1.89", "H1 | 0.71 0.41 0.36 | 0.08 0.05 -0.04 | 0.18 0.00 | -0.25 -0.60", "Si1 | 0.85 0.49 2.25 | -0.02 -0.01 -0.06 | 0.04 0.00 | 2.85 2.86", "Si2 | 2.41 -0.40 -0.28 | -0.04 0.02 0.01 | 0.04 0.00 | 2.86 2.87", "Si3 | 0.86 2.28 -0.28 | -0.01 -0.05 0.01 | 0.04 0.00 | 2.86 2.87", "C1 | -0.70 1.51 -0.96 | -0.01 0.03 -0.03 | 0.05 0.00 | -2.59 -2.64", "C2 | 0.96 -1.36 -0.96 | 0.02 -0.03 -0.03 | 0.05 0.00 | -2.59 -2.64", "C3 | -2.37 -1.37 -0.96 | 0.04 0.02 0.02 | 0.07 0.00 | -2.63 -2.73", "C4 | -0.70 -0.41 1.69 | -0.03 -0.02 0.05 | 0.08 0.00 | -2.56 -2.65", "C5 | 2.40 -0.40 1.62 | 0.01 -0.01 0.01 | 0.02 0.00 | -2.83 -2.85", "C6 | 0.85 2.28 1.62 | 0.00 0.01 0.01 | 0.02 0.00 | -2.83 -2.85", "C7 | 2.40 1.39 -0.92 | 0.01 0.01 -0.02 | 0.02 0.00 | -2.83 -2.85", "Si4 | -0.69 -2.19 2.24 | -0.01 0.00 0.01 | 0.02 0.00 | 2.85 2.86", "C8 | 0.86 0.49 4.15 | 0.00 0.00 -0.02 | 0.01 0.00 | -2.85 -2.85", "C9 | 3.95 -1.29 -0.91 | -0.01 0.01 0.01 | 0.01 0.00 | -2.85 -2.85", "C10 | 0.86 4.06 -0.91 | 0.00 -0.01 0.01 | 0.01 0.00 | -2.85 -2.85"]}, "curves_in_HSE06": {"columns": "x | Q in u½Å | the cell's energy in eV above its own minimum, of Ti_Si–H_i(0) | of Ti_Si–H_i(-1). Brackets mark a point that the curve leaves out, as one charge's electrons are changing their state there or before it, and a dash one that wasn't obtained.", "points": ["-2.76 | -3.15 | 2.581 | 4.941", "-2.03 | -2.31 | 1.399 | 3.387", "-1.35 | -1.54 | 0.609 | 2.122", "-0.68 | -0.78 | 0.150 | 1.124", "0.00 | 0.00 | 0.000 | 0.410", "0.25 | 0.28 | 0.019 | 0.233", "0.50 | 0.57 | 0.075 | 0.105", "0.75 | 0.85 | 0.164 | 0.026", "1.00 | 1.14 | 0.285 | 0.000", "1.58 | 1.80 | 0.671 | 0.145", "2.17 | 2.47 | (1.236) | 0.607", "2.77 | 3.15 | (2.047) | 1.407", "3.38 | 3.85 | – | 2.607"]}, "host_crystal": {"primitive_cell_Å": ["3.0779 0.0000 0.0000", "-1.5390 2.6655 0.0000", "0.0000 0.0000 10.0772"], "supercell_matrix": [[0, 4, 0], [2, -1, -1], [-5, -2, 0]], "nearest_image_Å": 12.3, "means_over_directions_in_r²SCAN": {"optical_permittivity": 6.64, "static_permittivity": 10.0, "mean_longitudinal_optical_phonon_meV": 121}, "masses_of_one_band_and_valley_in_HSE06": {"electron": {"density_of_states": 0.35, "harmonic_mean": 0.34}, "hole": {"density_of_states": 1.6, "harmonic_mean": 0.68}}}, "notes_on_the_results": {"notes_with_values_in_HSE06_unless_they_name_another_method": ["This Ti_Si–H_i(0) lies 0.84 eV above the lowest that was found at that charge, and so is metastable. The level between the two charges' lowest states is at 1.58 eV from the valence band's edge.", "Ti_Si–H_i(0) is never the lowest charge (a negative U), by at least 0.26 eV: +1 and -1 are equal at 1.84 eV from the valence band's edge.", "At the other charge's structure Ti_Si–H_i(-1) has a lower electronic state than the one whose values are given: by 0.45 eV in HISS (net spin 2 μB).", "In HISS an atom ended over 0.25 Å from its start, so the values are for another structure than HSE06's.", "In HISS the level stops moving along the line before it reaches the valence band. An excited state, which an extended curve may follow, or other motions could still take it there, so this doesn't show that holes are captured slowly.", "In HISS the carrier moves to other atoms on the way to the valence band, and the curves follow it. Its first orbital might still reach the band.", "In HISS an atom moves by over 0.6 Å, so one straight vibration describes the change only roughly."]}, "run_times": ["HSE06 relaxation and search for lower electronic states in our DFT code, 4 runs (161 atoms): 28 to 310 s each on one H100.", "HSE06 in our DFT code: both charges' relaxations, the points of both curves, and the searches for lower electronic states (161 atoms): 214 s on one H100.", "HSE06 relaxation of the perfect supercell, and band edges in the primitive cell, in our DFT code (160 atoms): 14 s on one H200.", "HSE06 electron–phonon couplings with the band edges in our DFT code (161 atoms): 159 s on one H100.", "DD-r²SCAN in our DFT code: both charges' relaxations, the points of both curves, and the searches for lower electronic states (161 atoms): 267 s on one H100.", "DD-r²SCAN relaxation of the perfect supercell, and band edges in the primitive cell, in our DFT code (160 atoms): 15 s on one H200.", "HISS in our DFT code: both charges' relaxations, the points of both curves, and the searches for lower electronic states (161 atoms): 495 s on one H100.", "HISS relaxation of the perfect supercell, and band edges in the primitive cell, in our DFT code (160 atoms): 38 s on one H200.", "r²SCAN in our DFT code: both charges' relaxations, the points of both curves, and the searches for lower electronic states (161 atoms): 1,158 s on 32 vCPUs (AMD EPYC 9755).", "r²SCAN relaxation of the perfect supercell, and band edges in the primitive cell, in our DFT code (160 atoms): 17 s on 32 vCPUs (AMD EPYC)."]}